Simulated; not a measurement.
{"formula": "BaAg2SnSeS3", "space_group": "P1", "property": "self-trapping of a carrier as a small polaron", "of": {"carrier": "hole"}, "method": {"name": "r²SCAN+rVV10 supercell at one k-point, searched from several distortions in PBEsol, with the carrier's self-interaction avoided by taking its energy from an orbital of the distorted, neutral cell and its forces from a run with a twentieth of it", "program": "VASP 6.6.1, with our DFT code for the permittivities", "known_error": "In 34 cases in oxides and halides, of which only three were free holes, it agreed with measurement on whether a carrier traps itself."}, "notes": ["Only a few of the crystal's bonds and sites were distorted, so a trap elsewhere isn't ruled out.", "The values leave out spin–orbit coupling.", "The remaining notes are on the crystal's structure and ground state.", "r²SCAN+rVV10 puts Cu's and Ag's filled d levels too high, so such a compound's gap is typically 0.6 to 1.1 eV too narrow, and can close."], "values": {"trapping_energy_eV": 0.0}, "structure": {"cell": {"a": 6.4, "b": 6.44, "c": 6.487, "alpha": 115.2, "beta": 111.86, "gamma": 101.19}, "sites": [["Ag", "1a", 0, 0, 0], ["Ag", "1a", 0.3861, 0.356, 1.0005], ["Ba", "1a", 0.7019, 0.1931, 0.512], ["Sn", "1a", 0.1956, 0.6853, 0.4907], ["Se", "1a", 0.2312, 0.7214, 0.9069], ["S", "1a", 0.1741, 0.0612, 0.5101], ["S", "1a", 0.5612, 0.6531, 0.4849], ["S", "1a", 0.8306, 0.3162, 0.105]], "relaxed_in": "r²SCAN+rVV10", "starting_structure": "a calculated one from the Open Quantum Materials Database"}, "ground_state": {"method": "r²SCAN+rVV10", "program": "our DFT code", "energy_above_hull_meV_per_atom": 4, "magnetic_order": "none"}, "notes_on_the_results": {"notes": ["The supercell has 48 atoms, and its images lie 10.9 Å apart. In that cell, at one mean-value k-point, away from Γ, VASP relaxed seven starting distortions with PBEsol, in which none bound the hole, and then the likeliest of them with r²SCAN+rVV10. In r²SCAN+rVV10, at that k-point, the undistorted cell's highest filled orbital is 49% on Ag, 32% on S and 15% on Se, counting only what lies within spheres about the atoms.", "No self-trapped hole was found. From the likeliest starting structure it spread too far to count as localised in both functionals, even when the forces that it exerts on the atoms were artificially increased. So the trapping energy is given as 0. A large polaron, wider than the cell, isn't ruled out.", "A starting distortion around a single atom was calculated for Ag, S and Se, and for no other element. A lower state may have been missed, since the starting structures covered one of the three sites of S."]}, "run_times": {"this_property": ["Our DFT code, r²SCAN single point (8 atoms, 4×4×4 k-mesh): 13 s on 4 vCPUs (AMD EPYC).", "Our DFT code, r²SCAN single point (8 atoms, 6×6×6 k-mesh): 13 s on 16 vCPUs (AMD EPYC).", "Our DFT code, r²SCAN single point with band energies (8 atoms, 5×5×5 k-mesh, bands at 373 k-points): 24 s on 16 vCPUs (AMD EPYC).", "Our DFT code, r²SCAN single point with band energies, 2 runs (8 atoms, 5×5×5 k-mesh): 21 s (bands at 15 k-points) and 25 s (bands at 30 k-points) on 4 vCPUs (AMD EPYC).", "Our DFT code, r²SCAN DFPT Γ-point phonons, permittivity and Born charges with their ground state (8 atoms, 5×5×5 k-mesh, further k-points of its own for the field's response): 73 s on 16 vCPUs (AMD EPYC)."]}}